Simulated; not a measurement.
{"step": "Ru(acac)* + H* → Ru* + Hacac*", "abbreviations": {"Hacac": "acetylacetone (enol), C5H8O2", "acac": "acetylacetonate, C5H7O2"}, "face": "CsCl-type RuSi(110)", "about": "Part of a network of reactions for the thermal atomic layer deposition of RuSi on itself. The slab was cut from the crystal at rev-vdW-DF2's lattice (a = 2.931 Å), and is 6.3 Å thick, with its lowest 50% of atoms held and Ru and Si outermost. In rev-vdW-DF2 it had the lowest surface energy of 8 endings of 5 low-index faces that aren't polar, each in its smallest cell, at chemical potentials midway between those of the film's equilibria with its two neighbouring solids. In rev-vdW-DF2's tests of this slab with Cl, CO and an adatom, a finer k-mesh than the energies' moved an energy of adsorption by up to 0.03 eV (1.5%), a wider cell (where the site was the same) by 0.02 eV (1.1%), and more held layers by 0.04 eV (2.2%), where the percentages are of those energies' mean size. The film is taken to be this form of the crystal, though it may grow in another, or be amorphous.", "method": "Plane-wave PAW DFT in our DFT code. rev-vdW-DF2 made the structures and vibrations, from starts that learned potentials proposed, and r²SCAN+rVV10, optB88-vdW and RPBE are single points on those structures. optB88-vdW is close kin to rev-vdW-DF2, so their agreement shows little, and RPBE has no dispersion, so it binds large fragments too weakly. A star marks what is adsorbed. Each fragment is alone in its cell on a clean face, where a film that grows is crowded and rough. Energies are electronic, with no zero-point energy unless they say so. The slab is Ru32Si32, with its lowest 32 atoms held, in a cell of 0.97 nm² by 25 Å, with a dipole correction. Its k-mesh is 2×2 shifted for structures and 3×3 for energies, which are extrapolated from a Gaussian smearing of 0.2 eV. Each energy had a search for lower electronic states. rev-vdW-DF2's also tested for a magnet, and the other methods have spin only where it found one. Wavenumbers are with the slab held still, so by the reduced mass the stretch of a bond to one of its atoms is too low, by up to about half where that atom is much the lighter. Reactants and products are each at their lowest found, and apart, from runs that aren't among those timed here. Atoms count as bonded within 1.22 times the sum of their covalent radii plus 0.1 Å, and hollows of different stacking aren't told apart.", "search": "The learned potential PET-MAD began 32 scans, and refined the lowest, which it also tried at 24 other places. Another learned potential climbed from 32 copies of the lowest tops. DFT tried 2 of the lowest paths, and a lower one may exist. Moves between sites and conformers are taken to be faster than the step. One calculator jumped between all these structures, which is the likely cause of any warning on its trajectory's energy.", "known_errors": ["Against 15 barriers of small molecules on Ru, Rh, Ir and NiAl, derived from measurements (three are those of functionals that match molecular beams, one of them RPBE), the mean absolute error was 0.41 eV (46% of the mean size) in rev-vdW-DF2, 0.50 (55%) in r²SCAN+rVV10, 0.35 (39%) in optB88-vdW and 0.16 (18%) in RPBE. On average rev-vdW-DF2 put the 7 from the gas 0.56 eV (77%) too low, the 5 splittings on the surface 0.29 eV (31%) too low and the 3 recombinations 0.28 eV (22%) too high. In rev-vdW-DF2, 29 differences between them of over 0.2 eV (0.87 on average) were 58% off, and 86% had the right sign. So rev-vdW-DF2 missed our pass mark (0.2 eV and 25%, with differences under 50% off and 85% right in sign). RPBE met it. Trends between faces are barely tested. No measured case had a halogen, a precursor or a large ligand, or was on Mo or a silicide.", "In all 26 whole reactions that were checked against tabulated enthalpies (of metal halides, carbonyls and RuO₄), all four methods put the way from the gaseous precursor to the film too far uphill, by a mean 1.6 to 1.9 eV a molecule (47% to 57% of the mean size). Their spread doesn't show this error, and how it's shared among the steps is unknown.", "A random 162 steps were searched again on PET-MAD alone, about three times as hard and from another seed. In rev-vdW-DF2 its top was over 0.1 eV lower (about 14% of a typical barrier) in 24, and that much higher in 11. Only 10 of the lower ones were converged saddles that lead to the products, and those were at most 0.5 eV lower.", "As a test of the program alone, VASP made r²SCAN+rVV10 single points on the same structures for 1099 steps of smaller fragments without spin. Its barriers differed from our DFT code's by a mean 0.004 eV (0.6% of their mean size), and by at most 0.03."], "outcome": "On the lowest proposed path DFT couldn't converge this step's saddle, so the barrier is only an estimate, which may be too high or too low. The top is no stationary point: DFT relaxed it with its reacting coordinates held where PET-MAD's path was highest, and with springs on any other bond within the adsorbate that was about to part. Its distances from the slab were held too, as a first relaxation slid away from that point or was otherwise unsound. ", "reaction_energy_eV": {"rev-vdW-DF2": 0.83, "r²SCAN+rVV10": 0.83, "optB88-vdW": 0.86, "RPBE": 1.53, "range": "0.70 eV, 69% of their mean size (0.03 eV without RPBE)", "signs": "agree"}, "in_rev-vdW-DF2": {"apart": {"Ru(acac)*": "Ru to 2 Ru and 2 Si", "H*": "H to 1 Ru", "Ru*": "Ru to 2 Ru and 2 Si", "Hacac*": "C to 1 Ru (×2); O to 1 Si"}, "at_the_top": {"bonds_to_the_slab_Å": {"Ru1–Si(s)": [2.24, 2.29], "Ru1–Ru(s)": [2.56, 2.82], "O15–Ru(s)": [2.22], "H16–Ru(s)": [1.94]}, "own_bonds_Å": {"C2–C6": 1.5, "Ru1–O7": 2.25, "C6–O7": 1.34, "C6–C8": 1.38, "C8–C10": 1.43, "C10–C11": 1.5, "C10–O15": 1.27, "O7–H16": 1.25}, "bader_charge_e": -0.78, "bader_charges_e": {"Ru1": -0.39, "C2": 0.02, "C6": 0.62, "O7": -1.1, "C8": -0.04, "C10": 0.79, "C11": -0.01, "O15": -1.13}, "work_function_eV": {"clean": 5.14, "with_it": 3.91}, "d_band_centre_of_the_bonded_atoms_when_clean_eV": -1.33, "moment_of_the_cell_μB": 1.02, "largest_move_of_a_slab_atom_Å": 0.32, "wavenumbers_cm-1": "1132i 56 61 71 95 130 134 148 163 180 190 204 207 229 265 375 412 490 501 551 623 631 799 898 921 969 986 990 1007 1043 1166 1233 1321 1345 1362 1376 1413 1413 1431 1450 1547 2785 2927 2974 2985 3038 3044 3094", "structure_Å": "Ru1 0.00 0.00 1.53; C2 0.49 -3.21 4.61; H3 1.31 -2.55 4.92; H4 -0.03 -3.60 5.49; H5 0.95 -4.04 4.06; C6 -0.43 -2.47 3.68; O7 0.18 -1.97 2.61; C8 -1.79 -2.45 3.89; H9 -2.15 -2.98 4.78; C10 -2.79 -1.94 3.01; C11 -4.21 -2.40 3.16; H12 -4.40 -2.82 4.16; H13 -4.90 -1.57 2.95; H14 -4.41 -3.18 2.40; O15 -2.49 -1.15 2.05; H16 0.21 -2.74 1.62; Si(s) -0.63 -1.32 -0.16; Si(s) 1.23 1.38 0.19; Ru(s) -1.50 1.28 -0.11; Ru(s) 1.96 -1.17 -0.13; Ru(s) -3.18 -1.15 -0.06; Ru(s) 0.22 -3.60 -0.12"}}, "run_times": ["a search for a fragment's poses with the learned potential PET-MAD (79 atoms): 1,062 s on 16 vCPUs (Intel Xeon).", "a search for a step's saddles with the learned potential PET-MAD (80 atoms): 1,753 s on 16 vCPUs (AMD EPYC).", "rev-vdW-DF2 search for a saddle and its ends in our DFT code, with the learned potential PET-MAD choosing the steps (80 atoms): 6,630 s on 16 vCPUs (Intel Xeon).", "rev-vdW-DF2 relaxation of a slab in our DFT code (64 atoms): 22 s on 16 vCPUs (AMD EPYC).", "rev-vdW-DF2 single point on a slab in our DFT code, with a search for lower electronic states, 3 runs (64 to 80 atoms): 13 to 182 s each on 16 vCPUs (AMD EPYC).", "r²SCAN+rVV10 single point on a slab in our DFT code, with a search for lower electronic states, 2 runs (64 to 80 atoms): 79 to 271 s each on 16 vCPUs (AMD EPYC).", "optB88-vdW single point on a slab in our DFT code, with a search for lower electronic states, 2 runs (64 to 80 atoms): 22 to 158 s each on 16 vCPUs (AMD EPYC).", "RPBE single point on a slab in our DFT code, with a search for lower electronic states, 2 runs (64 to 80 atoms): 19 to 169 s each on 16 vCPUs (AMD EPYC).", "searches for saddles and their ends with a learned potential, and not DFT (80 atoms): 10 s on one shared H100.", "rev-vdW-DF2 relaxation of a held top in our DFT code, with the learned potential PET-MAD choosing the steps (80 atoms): 80 s on 16 vCPUs (AMD EPYC).", "rev-vdW-DF2 force constants of an adsorbate by finite differences in our DFT code, 3 runs (80 atoms): 384 to 619 s each on 16 vCPUs (AMD EPYC)."]}